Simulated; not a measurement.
{"formula": "Tl2AgIrCl6", "space_group": "Fm-3m", "property": "spin–orbit splittings at the band edges", "method": {"name": "r²SCAN with spin–orbit coupling", "program": "dft", "known_error": "In our tests on 11 semiconductors with no atom heavier than tellurium, r²SCAN's split-off energies were typically 5% under the measured ones (in Carrier and Wei, arXiv:cond-mat/0403409), while its gaps are usually too narrow, and its spin splittings have had only one test against measurement (Sakano et al., arXiv:1205.3005)."}, "notes": ["The bands, and so the gap, were made self-consistent with spin–orbit coupling, with no atom moved.", "The crystal has an inversion, which with time reversal keeps every level twofold, so no band's spins are split.", "The remaining notes are on the crystal's structure and ground state.", "r²SCAN+rVV10 puts Cu's and Ag's filled d levels too high, so such a compound's gap is typically 1 to 2 eV too narrow, and can close.", "With spin–orbit coupling a gap in r²SCAN+rVV10 is usually too narrow, so it needn't be nearer the real one than the gap without."], "structure": {"cell": {"a": 9.929}, "sites": [["Tl", "8c", 0.25, 0.25, 0.25], ["Ag", "4a", 0, 0, 0], ["Ir", "4b", 0.5, 0.5, 0.5], ["Cl", "24e", 0.2635, 0, 0]], "relaxed_in": "r²SCAN+rVV10", "starting_structure": "a calculated one from the Alexandria database"}, "values": {"r²SCAN_gap_without_the_coupling_eV": 1.13, "r²SCAN_gap_with_the_coupling_eV": 0.9, "valence_top_at": "X", "conduction_bottom_at": "X", "valence_spin_splitting_meV": 0, "valence_spin_splitting_coefficient_α_eV_Å": 0, "conduction_spin_splitting_meV": 0, "conduction_spin_splitting_coefficient_α_eV_Å": 0}, "ground_state": {"method": "r²SCAN+rVV10", "program": "dft", "energy_above_hull_meV_per_atom": 18, "magnetic_order": "none"}, "notes_on_the_results": {"notes": ["Without the coupling, neither edge is a threefold level that lies clear of the other bands, so no split-off energy is given."]}, "run_times": {"this_property": ["r²SCAN single point, 2 runs (10 atoms): 6 s (4×4×4 k-mesh) and 8 s (6×6×6 k-mesh) on 4 vCPUs (Intel Xeon).", "r²SCAN single point with band energies, 2 runs (10 atoms, 4×4×4 k-mesh): 7 s (bands at 4 k-points) and 8 s (bands at 20 k-points) on 4 vCPUs (Intel Xeon).", "r²SCAN+SOC single point with band energies (10 atoms, 4×4×4 k-mesh, with a search for the band edges over many further k-points): 12 s on 16 vCPUs (Intel Xeon).", "Together these used 5.1 vCPU-minutes."]}}